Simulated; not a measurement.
{"formula": "K2CuIn3Se6", "space_group": "C2/c", "property": "a calculation that gave no result", "of": "the paramagnet's gap, local moments and mass enhancement, from its d electrons' repulsion", "method": {"name": "DFT+DMFT, starting from the crystal as relaxed in r²SCAN+rVV10", "program": "Quantum ESPRESSO 7.5", "settings": {"double_counting": "fixed", "bands": "pbesol", "kelvin": 600, "anion_u": true}, "in_general": "Dynamical mean-field theory solves open d shells' density–density repulsion by quantum Monte Carlo, without magnetic order, spin–orbit coupling or correlations between atoms. It starts from DFT, with a fixed U lowering anions' p levels. U is from linear response (±0.5 eV), and J 70% of the atom's. Gaps are mostly within 1 eV of measurement (Fe₂O₃'s is nearly doubled), γ within about threefold. Some Mott insulators stay metallic. This calculation starts from PBEsol's bands. In our tests its gaps on r²SCAN's and PBEsol's bands differed by up to about 0.8 eV, either way. On r²SCAN's its γ was lower in 9 of 10 metals, typically by 15%, and so further below measurement in 8. On r²SCAN's bands over a third of the high-spin oxides of Mn, Fe and Co didn't settle, and so got no values. On PBEsol's, the fluoride MnF₂'s gap is 2 to 4 eV too narrow. Quantum ESPRESSO gives the bands and U. TRIQS gives the orbitals and lattice sums, and w2dynamics the Monte Carlo, which TRIQS repeats. Our own scripts run the loop, fit the self-energy, and derive gaps, masses and γ."}, "notes": ["Its times may leave out other runs that it had begun."], "structure": {"cell": {"a": 11.464, "b": 11.473, "c": 21.231, "beta": 97.87}, "sites": [["K", "8f", 0.0696, 0.1747, 0.0838], ["K", "8f", 0.1538, 0.451, 0.4162], ["Cu", "8f", 0.25, 0.1869, 0.75], ["In", "4e", 0, 0.0613, 0.25], ["In", "4e", 0, 0.5647, 0.25], ["In", "8f", 0.0346, 0.1869, 0.8859], ["In", "8f", 0.2154, 0.437, 0.6138], ["Se", "8f", 0.061, 0.3217, 0.5381], ["Se", "8f", 0.1037, 0.4218, 0.1794], ["Se", "8f", 0.1247, 0.0595, 0.68], ["Se", "8f", 0.1395, 0.2042, 0.3206], ["Se", "8f", 0.1602, 0.3145, 0.82], ["Se", "8f", 0.1686, 0.0521, 0.962]], "relaxed_in": "r²SCAN+rVV10", "starting_structure": "a measured one from the Crystallography Open Database"}, "notes_on_the_results": {"notes": ["In PBEsol without spin, the d shell of Cu has under 0.25 states in the nearest 1.5 eV of the filled bands or of the empty ones. That is this method's cut-off, so it finds no open shell to correlate."]}, "run_times": {"this_calculation": ["Quantum ESPRESSO, PBEsol ground state with its orbital projections (48 atoms): 9.1 min on 16 vCPUs (AMD EPYC)."]}}